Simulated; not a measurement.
{"title": "The residual resistivity of Pd2Si (Fe2P type) with vacancies on sites of Pd, 3.2 for each 100 of all its sites, which is 5% of its Pd sites", "composition, at.%": {"Si": 34.4, "Pd": 65.6}, "the perfect crystal": "Pd2Si (Fe2P type), P-62m (189)", "series": ["The residual resistivity of Pd2Si (Fe2P type) with vacancies on sites of Pd", "The residual resistivity of Pd2Si (Fe2P type) with defects, about 3 for each 100 of all the crystal's sites", "The residual resistivity of silicides with vacancies on sites of the other element, about 3 for each 100 of all the crystal's sites"], "method": "The Kubo–Greenwood formula, summed by our own script on the levels and velocities of plane-wave PAW DFT in VASP 6.6.1, in r²SCAN, PBEsol and LDA, all on structures that PBEsol relaxed at 400 eV on 2×2×2 k-points. Each method has one self-consistent run on each cell, on 8 other inequivalent k-points, at 400 eV, with a Gaussian smearing of 0.1 eV and the PBE PAW datasets Si and Pd. These cells have no spin, since PBEsol, begun with parallel moments, had kept none over 0.15 μB by the end of its relaxation, though its iterations can lose weak ones. A periodic cell conducts perfectly by itself, so each one's conductivity, as a mean over directions, was summed with an added scattering rate η of 0.1 to 0.5 eV (a Lorentzian's half width), and fitted to 1/(ρ + aη) + cη. The result is the cells' mean ρ, and the extrapolation is our own. The atoms are at rest, so it leaves out phonons, as well as grain boundaries, surfaces, spin–orbit coupling and localisation beyond the cell.", "structures found by": "Three supercells of different shapes each had 63 Si and 126 Pd sites. In each, 6 random Pd atoms were taken out. Each cell was shaken and relaxed on the learned potential PET-MAD, and PBEsol then relaxed its atoms and its cell. The disorder is frozen in, and wasn't annealed. We didn't calculate whether the crystal would hold so much, or would hold it in this form, so a real film may instead have other defects, clusters or a second phase.", "our tests": "We compared about 680 of our results with about 3 defects for each 100 sites, in PBEsol, with the dilute limit by another method and program, which they needn't match exactly. In hosts with ample carriers, about 530 defects with no spin gave a median of 0.99 times that limit, with four fifths between 0.78 and 1.22 times, and all between 0.3 and 2.5. Another 70 weak scatterers, whose limit is under 5 µΩ·cm, gave 0.8 to 2.3 times, and 34 that were run with spin 0.2 to 1.9. In semimetals and other hosts with few carriers, 46 gave 0.1 to 3.3 times. That leaves out the cases that we call unresolved and ten whose guests lay in another place, and no larger amount was compared. The functionals share these errors, so their spread is no bound on them.", "lab check": "This method narrowly passed its lab check on crystals. r²SCAN (or PBEsol, for three with moments) was off by a factor of 1.32 on average, where our limit for passing is 1.35, against the measured residual resistivities of 21 crystals with 2 to 26% of vacancies or solutes. It gave 0.6 to 1.3 times the measured value, but 3.5 times for one nitride whose perfect crystal is unstable. It put in the right order all ten pairs that differ only in amount, and whose measured values differ by over 20%. None had interstitials or exchanged atoms, and none was of NiAl, TiN, Ru, Mo, Rh or Ir.", "doubts": ["The perfect crystal should give zero, but gives 3.5 µΩ·cm in r²SCAN, 4.0 µΩ·cm in PBEsol and 4.0 µΩ·cm in LDA, as the fit can take low transitions between a crystal's own bands for scattering. This value may be too high by about as much.", "Some of these results are doubtful; see the notes after them."], "the methods' range, as % of their mean": 5, "each element's rough share of the states at the Fermi level within the atoms' spheres, in r²SCAN, %": {"Si": 17, "Pd": 83}, "the first cell": {"vectors, Å": [[0.021, -11.283, 6.765], [-9.712, 5.658, 6.763], [-9.685, -5.618, -10.138]], "atoms, Å": [["Si", -12.89, -7.49, -0.02], ["Si", -9.66, -9.37, -0.06], ["Si", -12.91, -11.24, 1.7], ["Si", -12.87, -7.46, 3.47], ["Si", -9.69, -9.34, 3.43], ["Si", -12.93, 0.04, -1.61], ["Si", -16.16, -1.91, 0.0], ["Si", -12.89, -3.77, -0.02], ["Si", -16.09, -5.67, 1.71], ["Si", -6.43, -7.58, -3.43], ["Si", -12.87, -3.79, 3.43], ["Si", -6.45, -11.24, -1.69], ["Si", -6.49, -7.52, 0.05], ["Si", -12.89, -3.73, 6.85], ["Si", -6.46, -11.27, 1.7], ["Si", -6.47, -7.5, 3.38], ["Si", -3.19, -9.41, 3.29], ["Si", -6.4, -11.19, 5.08], ["Si", -9.65, -13.16, 0.08], ["Si", -6.46, -15.0, -0.01], ["Si", -9.83, -5.63, -4.95], ["Si", -9.69, -1.89, -3.39], ["Si", -6.45, -3.68, -3.39], ["Si", -9.74, -5.62, -1.8], ["Si", -9.68, -1.89, -0.05], ["Si", -6.5, -3.73, 0.01], ["Si", -9.75, -5.63, 1.75], ["Si", -9.73, -1.9, 3.39], ["Si", -6.49, -3.77, 3.4], ["Si", -9.73, -5.58, 5.14], ["Si", -9.71, -1.85, 6.65], ["Si", -6.47, -3.74, 6.75], ["Si", -9.56, -5.44, 8.34], ["Si", -9.69, -1.88, 10.19], ["Si", -16.12, -9.37, 0.04], ["Si", -9.72, -5.69, 11.78], ["Si", -12.92, -7.48, 6.79], ["Si", -9.64, -9.41, 6.74], ["Si", -12.95, 0.02, 1.7], ["Si", -3.21, -13.11, 3.38], ["Si", -9.67, 1.88, 3.38], ["Si", -13.01, 0.06, 5.01], ["Si", -3.21, -1.87, -0.01], ["Si", -9.72, 1.91, 6.76], ["Si", -3.24, -5.61, 1.67], ["Si", -3.23, -1.89, 3.37], ["Si", -9.65, -9.39, -6.71], ["Si", -3.22, -5.67, 5.06], ["Si", -12.91, -7.49, -3.39], ["Si", -9.65, -9.35, -3.39], ["Si", -12.87, -11.26, -1.67], ["Si", -6.47, -7.5, 6.81], ["Si", -3.18, -9.42, 6.83], ["Si", -6.47, -0.05, 1.7], ["Si", -6.46, -7.53, 10.09], ["Si", -12.9, -3.74, -6.79], ["Si", -6.43, 0.04, 5.09], ["Si", -16.17, -1.83, -3.36], ["Si", -12.94, -3.73, -3.35], ["Si", -16.18, -5.63, -1.71], ["Si", -9.65, -13.18, -3.42], ["Si", -16.14, -9.39, 3.42], ["Si", -9.62, -5.63, -8.39], ["Pd", -8.16, -11.26, -0.01], ["Pd", -15.26, -7.11, -0.06], ["Pd", -12.01, -9.71, 0.01], ["Pd", -10.36, -11.23, 1.71], ["Pd", -14.18, -9.03, 1.7], ["Pd", -11.06, -7.7, 1.83], ["Pd", -8.18, -11.25, 3.44], ["Pd", -15.27, -7.14, 3.48], ["Pd", -12.05, -9.75, 3.42], ["Pd", -10.42, 0.05, -1.64], ["Pd", -14.17, -9.09, 5.14], ["Pd", -11.02, -7.73, 5.08], ["Pd", -11.39, -5.63, -0.02], ["Pd", -8.82, -7.1, -6.61], ["Pd", -15.22, -4.2, -0.01], ["Pd", -13.48, -5.69, 1.83], ["Pd", -7.63, -9.07, -5.07], ["Pd", -14.22, -2.2, 1.68], ["Pd", -8.76, -7.09, -3.42], ["Pd", -15.24, -4.17, 3.37], ["Pd", -13.46, -5.58, 5.0], ["Pd", -7.65, -9.0, -1.7], ["Pd", -4.61, -7.79, -1.71], ["Pd", -11.39, -5.62, 6.86], ["Pd", -8.88, -7.1, -0.06], ["Pd", -5.55, -9.78, 0.02], ["Pd", -3.92, -11.35, 1.69], ["Pd", -7.79, -9.04, 1.69], ["Pd", -4.5, -7.8, 1.66], ["Pd", -11.36, -5.62, 9.97], ["Pd", -8.84, -7.08, 3.45], ["Pd", -5.58, -9.74, 3.33], ["Pd", -3.84, -11.17, 5.05], ["Pd", -7.67, -9.0, 5.1], ["Pd", -4.49, -7.87, 5.06], ["Pd", -14.72, 0.03, 0.1], ["Pd", -12.01, -12.78, 0.05], ["Pd", -8.83, -4.16, -6.6], ["Pd", -11.1, -3.53, -4.94], ["Pd", -7.66, -13.47, 1.72], ["Pd", -5.09, -5.62, -3.45], ["Pd", -12.07, -1.45, -3.36], ["Pd", -8.79, -4.16, -3.41], ["Pd", -11.03, -3.51, -1.81], ["Pd", -7.71, -2.26, -1.7], ["Pd", -5.03, -5.6, -0.05], ["Pd", -12.04, -1.51, 0.03], ["Pd", -8.89, -4.16, -0.04], ["Pd", -7.2, -5.64, 1.65], ["Pd", -11.09, -3.54, 1.8], ["Pd", -7.74, -2.24, 1.67], ["Pd", -4.98, -5.63, 3.39], ["Pd", -12.1, -1.49, 3.4], ["Pd", -8.88, -4.14, 3.4], ["Pd", -7.23, -5.47, 5.2], ["Pd", -10.99, -3.48, 5.09], ["Pd", -7.79, -2.31, 5.2], ["Pd", -4.92, -5.66, 6.76], ["Pd", -12.11, -1.45, 6.7], ["Pd", -7.17, -5.44, 8.35], ["Pd", -10.74, -3.3, 8.33], ["Pd", -7.84, -2.29, 8.29], ["Pd", -14.63, -11.25, -0.01], ["Pd", -2.35, -7.16, 3.34], ["Pd", -8.8, -4.11, 10.19], ["Pd", -16.83, -11.34, 1.67], ["Pd", -1.31, -9.13, 5.06], ["Pd", -17.35, -7.84, 1.73], ["Pd", -8.16, -0.02, -0.04], ["Pd", -5.59, -12.74, -0.08], ["Pd", -12.01, -9.69, 6.87], ["Pd", -10.36, 0.01, 1.71], ["Pd", -14.26, 2.29, 1.69], ["Pd", -8.17, -0.07, 3.44], ["Pd", -5.57, -12.71, 3.44], ["Pd", -12.07, 1.6, 3.27], ["Pd", -10.44, 0.09, 5.04], ["Pd", -4.53, -3.45, -1.74], ["Pd", -10.99, 3.47, 4.99], ["Pd", -8.2, 0.05, 6.71], ["Pd", -5.57, -1.48, -0.05], ["Pd", -2.39, -4.11, -0.02], ["Pd", -10.4, 0.04, 8.43], ["Pd", -4.52, -3.42, 1.7], ["Pd", -1.22, -2.24, 1.73], ["Pd", -17.85, -5.66, 0.0], ["Pd", -5.61, -1.51, 3.45], ["Pd", -2.36, -4.14, 3.4], ["Pd", -10.36, -11.29, -5.09], ["Pd", -4.5, -3.44, 5.1], ["Pd", -11.08, -7.71, -4.96], ["Pd", -8.16, -11.26, -3.38], ["Pd", -5.61, -1.49, 6.76], ["Pd", -12.01, -9.79, -3.39], ["Pd", -10.36, -11.26, -1.67], ["Pd", -14.16, -9.04, -1.72], ["Pd", -11.03, -7.72, -1.82], ["Pd", -1.68, -0.03, 0.04], ["Pd", -8.85, -7.13, 6.82], ["Pd", -5.57, -9.76, 6.83], ["Pd", -3.93, -0.06, 1.69], ["Pd", -7.8, -9.15, 8.46], ["Pd", -4.47, -7.84, 8.48], ["Pd", -11.41, -5.62, -6.78], ["Pd", -8.85, -7.11, 9.98], ["Pd", -5.58, 1.48, 3.37], ["Pd", -13.51, -5.58, -4.92], ["Pd", -7.73, 2.27, 5.01], ["Pd", -14.22, -2.17, -5.06], ["Pd", -8.86, 4.14, 6.77], ["Pd", -15.32, -4.08, -3.35], ["Pd", -13.5, -5.63, -1.84], ["Pd", -17.46, -3.39, -1.63], ["Pd", -14.22, -2.15, -1.64], ["Pd", -14.63, -11.25, 3.41], ["Pd", -12.02, -12.78, -3.37], ["Pd", -18.51, -9.8, 3.34], ["Pd", -16.87, 0.03, -1.61], ["Pd", -10.86, -14.67, -1.67], ["Pd", -7.79, -13.5, -1.68]]}, "notes_on_the_results": {"doubts": ["In r²SCAN, PBEsol and LDA a higher range of η moves the value by over 20%.", "In our other runs, in r²SCAN, this crystal distorted easily beside a defect, so part of the value may come from the host's own distortion."]}, "run_times": ["relaxations with the learned potential PET-MAD, and not DFT, 4 runs (183 to 189 atoms): 47 to 1,743 s each on 4 vCPUs (AMD EPYC).", "PBEsol test for moments, in VASP, 4 runs (183 to 189 atoms): 863 to 1,687 s each on 32 vCPUs (AMD EPYC).", "PBEsol relaxation, in VASP, 4 runs (183 to 189 atoms): 783 to 2,899 s each on 32 vCPUs (AMD EPYC).", "r²SCAN single point with optical matrix elements, in VASP, 6 runs (183 to 189 atoms): 1,472 to 2,352 s each on 32 vCPUs (AMD EPYC, Intel Xeon).", "PBEsol single point with optical matrix elements, in VASP, 6 runs (183 to 189 atoms): 941 to 1,820 s each on 32 vCPUs (AMD EPYC).", "LDA single point with optical matrix elements, in VASP, 6 runs (183 to 189 atoms): 772 to 1,830 s each on 32 vCPUs (AMD EPYC, Intel Xeon)."]}